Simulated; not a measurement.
{"formula": "NdPt2", "space_group": "Fd-3m", "property": "relaxed structure and ground state", "method": {"name": "r²SCAN", "program": "our DFT code", "spin_orbit_shift_from": {"band gap": "r²SCAN+SOC in VASP", "formation energy": "r²SCAN+SOC in VASP"}, "in_general": "The crystal is relaxed with density functional theory in our DFT code, a plane-wave PAW code, using r²SCAN, a meta-GGA functional, with spin. DFT starts from a learned potential's guess (PET-MAD or PET-OMat) where that lies near the starting structure, and from the starting structure too where the guess goes far. A few collinear magnetic orders are tried wherever a moment survives, and the relaxation keeps the starting symmetry unless such an order lowers it. All this is at 0 K, for perfectly ordered crystals, without zero-point energy, spin–orbit coupling, a Hubbard U or long-range dispersion forces.", "caveats": ["Holding 4f in the core leaves false steps in formation energy. Beyond La's own error against measurement, our sesquioxides in plain r²SCAN are bound too weakly by 0.4 eV for each Pr, 0.25 for Nd and 0.1 for Sm, and too strongly by up to 0.1 for Tb to Er and 0.2 for Tm.", "The steps are smaller in alloys. The energy above competing phases mostly cancels these steps. A frozen 4f shell overstates the lanthanides' contraction. In our r²SCAN tests against measured cells, insulators' volumes were typically 2% too large with Pr or Nd and 1 to 2% too small with Dy to Tm, against 0.5% too large with Y, La or Lu.", "Our PAW files hold the 4f electrons of Nd in the core, as those of a trivalent ion, so its 4f moments and levels are left out unless a method treats that shell by name."]}, "notes": ["Nd is calculated as trivalent, with its 4f electrons held in the core, so their moment and levels are left out. Its PAW file is pslibrary's, regenerated by Quantum ESPRESSO 7.5's atomic code with an added f projector that was set by agreement with VASP.", "Holding 4f in the core leaves false steps in formation energy. Beyond La's own error against measurement, our sesquioxides in plain r²SCAN are bound too weakly by 0.4 eV for each Pr, 0.25 for Nd and 0.1 for Sm, and too strongly by up to 0.1 for Tb to Er and 0.2 for Tm. Gd's and Lu's, with 4f in the valence, are 0.15 and 0.2 too weak on that scale. The steps are smaller in alloys. The energy above competing phases mostly cancels these steps. A frozen 4f shell overstates the lanthanides' contraction. In our r²SCAN tests against measured cells, insulators' volumes were typically 2% too large with Pr or Nd and 1 to 2% too small with Dy to Tm, against 0.5% too large with Y, La or Lu."], "values": {"volume_Å3_per_atom": 19.45, "density_g_per_cm3": 15.21, "formation_energy_eV_per_atom": -1.138, "band_gap_eV": 0.0, "formation_energy_with_spin_orbit_eV_per_atom": -1.11, "band_gap_with_spin_orbit_eV": 0.0, "magnetic_order_without_4f_moments": "none"}, "structure": {"origin_choice": 2, "cell": {"a": 7.757}, "sites": [["Nd", "8a", 0.125, 0.125, 0.125], ["Pt", "16d", 0.5, 0.5, 0.5]], "relaxed_in": "r²SCAN", "starting_structure": "a measured one from the Crystallography Open Database", "before_relaxation": {"space_group": "Fd-3m", "origin_choice": 2, "cell": {"a": 7.694}, "sites": [["Nd", "8a", 0.125, 0.125, 0.125], ["Pt", "16d", 0.5, 0.5, 0.5]]}}, "measured": ["Measured at an unlisted temperature: a = 7.694 Å (Compton and Matthias, Acta Crystallographica 12, 651, 1959; COD 2310887). The relaxed volume is 2.5% larger."], "notes_on_the_results": {"notes": ["Relaxed NdPt₂: space group Fd-3m, 6 atoms in the primitive cell, 19.45 Å³ per atom, 15.21 g/cm³", "Neighbours: Nd has 12 Pt at 3.22 Å and 4 Nd at 3.36 Å. Pt has 6 Pt at 2.74 Å and 6 Nd at 3.22 Å [icosahedron].", "Formation energy: −1.138 eV per atom, from double hcp Nd (space group P6_3/mmc) and fcc Pt (space group Fm-3m).", "Magnetism: no moments. No lower state came from starting with parallel spins. Nd's 4f moment is left out, since its 4f electrons are held in the core.", "Band gap (r²SCAN): none, so it is a metal. Its electrons could fill whole bands, but these overlap the next by at least 0.70 eV. The density of states at the Fermi level, averaged over about 0.1 eV, is 0.28 per eV per atom.", "In VASP's r²SCAN it is a metal with spin–orbit coupling and without it. The coupling lowers the density of states at the Fermi level by 0.02 per eV per atom, which would take the value in our DFT code's r²SCAN to 0.26.", "In VASP's r²SCAN the coupling raises the formation energy by 0.028 eV per atom, which would take the value in our DFT code's r²SCAN to −1.110."]}, "run_times": {"this_calculation": ["The learned potential PET-OMat, first guess at the structure, which DFT may not use (6 atoms): 8 s on 4 vCPUs (Intel Xeon).", "Our DFT code, r²SCAN single point, 5 runs (6 atoms): from 5 s (7×7×7 k-mesh, light settings) to 6 s (9×9×9 k-mesh) on 4 vCPUs (AMD EPYC), summing to 28 s.", "Our DFT code, r²SCAN relaxation (6 atoms, 7×7×7 k-mesh, 4 steps): 7 s on 4 vCPUs (AMD EPYC).", "Our DFT code, r²SCAN single point with band energies (6 atoms, 7×7×7 k-mesh, bands at 72 k-points): 7 s on 4 vCPUs (AMD EPYC)."]}}